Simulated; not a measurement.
{"formula": "NdCoGe", "space_group": "P4/nmm", "property": "altermagnetism and spin splitting", "method": {"name": "r²SCAN", "program": "our DFT code", "known_error": "Its classing of a given order agreed with a second analysis for all 137 antiferromagnets in our tests, so it is as sure as the calculated order and structure."}, "notes": ["The class leaves out the moments of the 4f electrons that are held in the core, and so holds only while those have no order of their own.", "The remaining notes are on the crystal's structure and ground state.", "Nd is calculated as trivalent, with its 4f electrons held in the core, so their moment and levels are left out. Its PAW file is pslibrary's, regenerated with an added f projector that was set by agreement with VASP.", "r²SCAN puts the magnetic metals Cr, Fe and Co too low in energy beside many of their compounds, so one that has been made can seem unstable, most of all where that element is among its competing phases.", "r²SCAN can give a metal moments that are too large, or that the real one lacks, and can choose the wrong order."], "caution": "The crystal's structure or ground state is in some doubt; see the notes after the results.", "structure": {"origin_choice": 2, "cell": {"a": 4.279, "c": 6.599}, "sites": [["Nd", "2c", 0.25, 0.25, 0.3052], ["Co", "2a", 0.75, 0.25, 0], ["Ge", "2c", 0.25, 0.25, 0.8089]], "relaxed_in": "r²SCAN", "starting_structure": "a measured one from the Crystallography Open Database"}, "values": {"is_altermagnet_without_4f_moments": false, "largest_spin_moment_within_a_sphere_without_4f_moments_μB": 1.5}, "ground_state": {"method": "r²SCAN", "program": "our DFT code", "energy_above_hull_meV_per_atom": 26, "magnetic_order_without_4f_moments": "antiferromagnetic"}, "notes_on_the_results": {"notes": ["In the calculated order, spins are opposed in 1/4 of the Co–Co pairs at 3.03 Å and in half at 4.28 Å. The real crystal's pattern can be another.", "It isn't an altermagnet, since a translation takes one spin's atoms to the other's, which makes the two spins' bands the same at every k-point. None of the orders that were searched is one.", "The remaining notes are on the crystal's structure and ground state.", "Learned potentials relaxed some other structures of this formula and put them higher, and DFT didn't calculate them, so one may still be lower.", "In its magnetic order, a distortion shifts atoms by up to 0.04 Å, which is averaged out in the structure that is given."]}}